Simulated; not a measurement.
{"formula": "Ta2CSe2", "space_group": "R-3m", "property": "plasma frequency and Fermi velocity", "method": {"name": "r²SCAN+rVV10", "program": "Our DFT code and BoltzTraP2 26.3.1", "known_error": "In our tests on 28 metals, its plasma frequencies missed the measured ones by 13% in the median and were mostly too high, most of all in the magnets Fe and FeSn, at 1.7 and 2.6 times the measured."}, "notes": ["BoltzTraP2 interpolated the bands from 5317 irreducible k-points. The sums over the Fermi surface are at 300 K, without spin–orbit coupling. The plasma frequency is Drude's, unscreened. All electrons are taken to have one mean free path λ, which isn't calculated. Correlations that make electrons heavier are left out."], "caution": "The crystal's structure or ground state is in some doubt; see the notes after the results.", "values": {"plasma_frequency_eV": 3.32, "rms_fermi_velocity_1e5_m_per_s": 6.61, "resistivity_times_mean_free_path_1e-16_ohm_m2": 30.9, "lowest_plasma_frequency_eV": 1.15, "highest_plasma_frequency_eV": 3.98, "resistivity_times_mean_free_path_along_best_axis_1e-16_ohm_m2": 21.5, "resistivity_times_mean_free_path_along_worst_axis_1e-16_ohm_m2": 254}, "structure": {"cell": {"a": 3.323, "c": 27.278}, "sites": [["Ta", "6c", 0, 0, 0.3754], ["C", "3a", 0, 0, 0], ["Se", "6c", 0, 0, 0.2264]], "relaxed_in": "r²SCAN+rVV10", "starting_structure": "a calculated one from the Alexandria database"}, "ground_state": {"method": "r²SCAN+rVV10", "program": "our DFT code", "energy_above_hull_meV_per_atom": 0, "magnetic_order": "none"}, "notes_on_the_results": {"notes": ["The plasma frequency is 3.98 eV in the ab plane and 1.15 along c, with a root mean square of 3.32. On their own k-mesh, these sums have 0.17 states per eV and atom at the Fermi level.", "The resistivity times λ is 21.5 × 10⁻¹⁶ Ω m² in the ab plane and 254 along c, with a harmonic mean of 30.9.", "The remaining notes are on the crystal's structure and ground state.", "The crystal's relaxation moved far from the starting structure.", "The crystal's relaxation began in space group C2/m with 5 atoms in the primitive cell, and ended within 0.03 Å of the higher symmetry of space group R-3m.", "An estimate puts this formula's other structure higher. It rests on a stored DFT result in VASP's r²SCAN+rVV10, shifted by a fit to the scale of our DFT code's r²SCAN+rVV10. Only the shift depends on a structure that a learned potential relaxed."]}, "run_times": {"this_property": ["Our DFT code, r²SCAN+rVV10 single point with band energies, 8 runs (5 atoms, 576 k-points): from 6 s (bands at 320 k-points) to 18 s (bands at 2,658 k-points) on 16 vCPUs (AMD EPYC), summing to 93 s.", "BoltzTraP2, band interpolation and Boltzmann transport, 3 runs (5 atoms, 3 bands): from 4 s (248 irreducible k-points) to 15 s (1,835 irreducible k-points) on 4 vCPUs (AMD EPYC), summing to 24 s.", "BoltzTraP2, band interpolation and Boltzmann transport (5 atoms, 3 bands, 5,317 irreducible k-points): 64 s on 32 vCPUs (Intel Xeon).", "Together these used 61 vCPU-minutes."]}}